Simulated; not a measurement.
{"formula": "AgInSiSe4", "space_group": "I-4", "property": "electronic permittivity and Born charges", "method": {"name": "HSE06 perturbation theory, with the ions held, on the structure from r²SCAN+rVV10", "program": "dft", "known_error": "In our tests of HSE06 on 19 crystals without moments, the electronic permittivity was typically 2% from the measured one, and at worst 35% too low."}, "notes": ["The indices and the reflectance, at normal incidence, hold well below the gap and above the vibrations, and the polarisability is by Clausius and Mossotti's relation. A single permittivity is a mean over directions, and the single index and the reflectance follow from the mean electronic permittivity. The principal indices are listed lowest first, and the birefringence is their spread.", "Tensors have x along a and y in the plane of a and b, and a Born tensor is that of the atom at its site's listed position, with a row for each direction of the field.", "The structure's stability wasn't tested in HSE06.", "The remaining notes are on the crystal's structure and ground state.", "r²SCAN+rVV10 puts Cu's and Ag's filled d levels too high, so such a compound's gap is typically 0.6 to 1.1 eV too narrow, and can close."], "values": {"electronic_permittivity": 6.72, "refractive_index": 2.59, "principal_refractive_indices": [2.582, 2.597, 2.597], "birefringence": 0.014, "reflectance_below_the_gap": 0.196, "electronic_polarisability_Å3_per_formula_unit": 27.8, "electronic_permittivity_tensor": [[6.74, 0, 0], [0, 6.74, 0], [0, 0, 6.67]], "born_charges_e": [{"site": "Ag", "mean": 1.09, "tensor": [[1.25, -0.13, 0], [0.13, 1.25, 0], [0, 0, 0.75]]}, {"site": "In", "mean": 2.96, "tensor": [[2.82, -0.37, 0], [0.37, 2.82, 0], [0, 0, 3.22]]}, {"site": "Si", "mean": 2.68, "tensor": [[2.57, 1.04, 0], [-1.04, 2.57, 0], [0, 0, 2.89]]}, {"site": "Se", "mean": -1.68, "tensor": [[-1.96, -0.44, -0.7], [-0.17, -1.37, 0], [-0.59, 0.07, -1.72]]}]}, "structure": {"cell": {"a": 5.755, "c": 10.716}, "sites": [["Ag", "2a", 0, 0, 0], ["In", "2c", 0, 0.5, 0.25], ["Si", "2b", 0, 0, 0.5], ["Se", "8g", 0.1952, 0.2497, 0.6287]], "relaxed_in": "r²SCAN+rVV10", "starting_structure": "a calculated one, made by putting other elements into a structure from the Materials Project or the Crystallography Open Database and relaxing it with the learned potential PET-OMat"}, "ground_state": {"method": "r²SCAN+rVV10", "program": "dft", "energy_above_hull_meV_per_atom": 0, "magnetic_order": "none"}, "run_times": {"this_property": ["HSE06 single point (7 atoms, 3×3×3 k-mesh): 12 s on 16 vCPUs (AMD EPYC).", "HSE06 DFPT permittivity and Born charges with their ground state (7 atoms, 3×3×3 k-mesh, further k-points of its own for the field's response): 4.7 min on 16 vCPUs (AMD EPYC).", "Together these used 78 vCPU-minutes."]}}